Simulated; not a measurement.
{"formula": "AgMnP2S6", "space_group": "C2", "property": "phonon spectrum", "method": {"name": "harmonic phonons by finite displacements in r²SCAN+rVV10", "program": "Our DFT code for the forces and phonopy 4.13 for the interpolation, with our own scripts for the force constants and sums", "known_error": "In our tests of r²SCAN, 11 of 136 crystals with a measured structure had an imaginary mode, and in 7 crystals whose lowest mode was at 20i to 73i cm⁻¹, VASP's lay within 9 cm⁻¹ of it."}, "notes": ["The force constants are from frozen waves at 6 distinct wavevectors, on a superlattice that is at least 11 Å across.", "The k-mesh stands for a supercell 42 Å across, and not the 48 or more that we aim at in a metal, to keep within our limits on one calculation's memory and time. The softest waves were calculated again with more k-points.", "The band gap in r²SCAN+rVV10 is too small for Born charges, so the LO–TO splitting is left out near Γ, and the top of each band of modes may be too low. So may the highest frequency, and any gap between the bands may be too wide or not be real.", "The zone's boundary is listed only where a wave doubles the cell.", "r²SCAN can invent an imaginary mode in a magnetic metal: in our test it gave a stable ferromagnet (hcp Co) a large one, in two programs.", "The k-points can move a metal's low modes far: in our tests a denser mesh raised one by half in one metal, and made a large imaginary one real in another.", "The dispersion's lines are in the reciprocal axes of the conventional cell, and run from Γ up to the wave that doubles the primitive cell. A point with * is interpolated, which is least sure for the lowest branches, and can make a real mode imaginary. Without the LO–TO splitting, its longitudinal modes may be too low at ζ = 0, and any interpolated point is less sure.", "A negative frequency is an imaginary one.", "Wavevectors q are in the reciprocal axes of the conventional cell. After ≡ comes the shortest equivalent one.", "The remaining notes are on the crystal's structure and ground state.", "r²SCAN+rVV10 can choose the wrong magnetic order, or give one to a crystal that really has none."], "caution": "Some of these results are doubtful; see the notes after them.", "structure": {"cell": {"a": 5.968, "b": 10.615, "c": 6.728, "beta": 104.98}, "sites": [["Ag", "2a", 0, 0, 0], ["Mn", "2a", 0, 0.6768, 0], ["P", "4c", 0.0562, 0.3384, 0.1695], ["S", "4c", 0.2208, 0.5032, 0.2541], ["S", "4c", 0.2351, 0.6829, 0.7574], ["S", "4c", 0.2421, 0.3199, 0.7429]], "relaxed_in": "r²SCAN+rVV10", "starting_structure": "a calculated one, made by putting other elements into a structure from the Materials Project or the Crystallography Open Database and relaxing it with the learned potential PET-OMat"}, "values": {"has_imaginary_modes": true, "most_imaginary_frequency_cm-1": -25, "most_imaginary_at": "q = (0, 0, 1/2)", "highest_frequency_cm-1": 583, "optical_frequencies_at_gamma_cm-1": [40, 51, 69, 94, 112, 136, 144, 153, 173, 181, 181, 190, 213, 223, 237, 244, 253, 269, 270, 323, 369, 440, 535, 544, 557, 567, 573], "frequencies_at_zone_boundary_cm-1": {"q = (0, 0, 1/2)": [-25, 24, 24, 42, 67, 71, 93, 112, 141, 145, 153, 169, 178, 179, 193, 212, 222, 226, 245, 250, 269, 274, 326, 370, 440, 535, 545, 559, 563, 574], "q = (1, 0, 0) ≡ (0, 1, 0)": [14, 51, 58, 61, 67, 90, 126, 130, 131, 148, 159, 160, 180, 181, 198, 202, 222, 231, 246, 249, 258, 270, 314, 366, 437, 534, 539, 565, 578, 582], "q = (1, 0, 1/2) ≡ (0, 1, 1/2)": [33, 56, 58, 73, 79, 97, 121, 128, 134, 149, 159, 161, 175, 182, 197, 202, 221, 227, 242, 246, 263, 272, 316, 366, 436, 532, 542, 566, 576, 582], "q = (1/2, 1/2, 1/2)": [38, 56, 60, 71, 78, 90, 114, 128, 132, 146, 154, 163, 168, 183, 190, 207, 217, 225, 245, 251, 259, 283, 306, 369, 439, 535, 541, 559, 577, 583], "q = (1/2, 1/2, 0)": [38, 56, 60, 71, 75, 95, 117, 125, 133, 148, 153, 166, 173, 182, 188, 206, 213, 229, 247, 252, 261, 278, 307, 367, 440, 536, 539, 558, 575, 581]}, "dispersion_cm-1": {"(ζ, 0, 0)": {"ζ = 0": [0, 0, 0, 40, 51, 69, 94, 112, 136, 144, 153, 173, 181, 181, 190, 213, 223, 237, 244, 253, 269, 270, 323, 369, 439, 535, 544, 557, 567, 573], "ζ = 1/6*": [-12, 26, 42, 46, 56, 72, 96, 118, 138, 146, 153, 168, 179, 183, 192, 210, 219, 229, 249, 256, 264, 272, 321, 369, 440, 535, 544, 560, 566, 574], "ζ = 1/2*": [35, 53, 59, 73, 84, 101, 109, 123, 135, 149, 152, 165, 175, 180, 189, 199, 214, 231, 247, 255, 260, 279, 307, 367, 440, 537, 538, 559, 576, 579], "ζ = 1": [14, 51, 58, 61, 67, 90, 126, 130, 131, 148, 159, 160, 180, 181, 198, 202, 222, 231, 246, 249, 258, 270, 314, 366, 437, 534, 539, 565, 578, 582]}, "(0, ζ, 0)": {"ζ = 0": [0, 0, 0, 40, 51, 69, 94, 112, 136, 144, 153, 173, 181, 181, 190, 213, 223, 237, 244, 253, 269, 270, 323, 369, 439, 535, 544, 557, 567, 573], "ζ = 1/4*": [-10, 22, 38, 45, 59, 71, 96, 115, 139, 143, 153, 171, 177, 181, 190, 211, 223, 235, 245, 254, 268, 270, 322, 369, 439, 535, 544, 561, 567, 574], "ζ = 1/2*": [5, 39, 49, 57, 71, 87, 99, 123, 138, 144, 153, 167, 179, 183, 187, 207, 221, 231, 246, 254, 266, 270, 318, 368, 438, 534, 542, 566, 569, 576], "ζ = 1": [14, 51, 58, 61, 67, 90, 126, 130, 131, 148, 159, 160, 180, 181, 198, 202, 222, 231, 246, 249, 258, 270, 314, 366, 437, 534, 539, 565, 578, 582]}, "(0, 0, ζ)": {"ζ = 0": [0, 0, 0, 40, 51, 69, 94, 112, 136, 144, 153, 173, 181, 181, 190, 213, 223, 237, 244, 253, 269, 270, 323, 369, 439, 535, 544, 557, 567, 573], "ζ = 1/4*": [-12, 17, 29, 36, 56, 70, 93, 112, 138, 145, 153, 171, 178, 181, 192, 213, 225, 230, 244, 251, 270, 272, 325, 369, 440, 535, 545, 558, 565, 574], "ζ = 1/2": [-25, 24, 24, 42, 67, 71, 93, 112, 141, 145, 153, 169, 178, 179, 193, 212, 222, 226, 245, 250, 269, 274, 326, 370, 440, 535, 545, 559, 563, 574]}}, "density_of_states": {"bin_width_cm-1": 40, "percent_of_modes": [4, 12, 7, 13, 13, 10, 13, 3, 1, 3, 3, 0, 0, 8, 8], "percent_imaginary": 0.1}, "mean_frequency_cm-1": null, "zero_point_energy_meV_per_atom": null, "vibrational_entropy_J_per_K_mol_atoms": null, "isochoric_heat_capacity_J_per_K_mol_atoms": null}, "ground_state": {"method": "r²SCAN+rVV10", "program": "our DFT code", "energy_above_hull_meV_per_atom": 9, "magnetic_order": "antiferromagnetic"}, "notes_on_the_results": {"notes": ["With so small a gap the electrons are smeared by 0.15 eV, as a metal's are, which can put some of them across it.", "There are imaginary modes at 1 of the 6 wavevectors that were calculated. The lowest calculated mode is 25i cm⁻¹ at q = (0, 0, 1/2). It has 71% of its kinetic energy on S and 11% on Ag. S moves furthest. So the crystal, as calculated, would probably distort at 0 K, unless zero-point motion prevents it. Heat can make such a structure stable, which harmonic phonons can't show.", "The sums over the modes don't count as values, since they need every mode to be real. With every imaginary mode, which is 0.1% of all, taken as a real one of the same size, the sums over the zone give a mean frequency of 244 cm⁻¹, a zero-point energy of 45.5 meV per atom, and at 298 K an entropy of 29.4 and a heat capacity of 21.6 J/(K·mol of atoms). The lowest gap in the spectrum runs from 284 to 306 cm⁻¹.", "It's calculated as a metal, without LO–TO splitting, so if the real crystal has a gap, the top of each band of modes may be too low.", "The forces are those of its calculated antiferromagnetic order at 0 K.", "The remaining notes are on the crystal's structure and ground state.", "Calculated moments can open a gap as narrow as this crystal's in one that is really a metal, as r²SCAN's do in TaSe₂, though a real gap may also be wider."]}, "run_times": {"this_property": ["Our DFT code, r²SCAN+rVV10 single point, 176 runs (spin-polarised): from 23 s (20 atoms, 160 k-points) to 3.0 min (40 atoms, 192 k-points) on 16 vCPUs, summing to 3.7 h.", "phonopy, phonon spectrum and thermal properties from given force constants (10 atoms): 3 s on 4 vCPUs (AMD EPYC).", "phonopy, phonon density of states from given force constants (10 atoms): 2 s on 4 vCPUs (AMD EPYC).", "phonopy, phonon dispersion from given force constants (10 atoms): 2 s on 4 vCPUs (AMD EPYC).", "Together these used 60 vCPU-hours."]}}